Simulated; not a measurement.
{"formula": "Ba4Nb3O12", "space_group": "P6_3mc", "property": "surface energy and work function", "of": {"face": "(0 0 0 1)", "terminations": ["Ba, with 3 O at 0.28 Å and Nb at 1.12 Å beneath it as cut", "Ba, with 3 O at 0.57 Å beneath it as cut"]}, "method": {"name": "r²SCAN on a slab", "program": "dft", "known_error": "In our r²SCAN tests on four faces of Fe and Ni, work functions were 0.25 to 1.0 eV too low, and Fe's mean surface energy matched measurement; other magnets' are untested."}, "notes": ["The slab was started in the crystal's magnetic order, and no other was tried at the face.", "The surface stress is rough: in our test on one face of a metal, it went from 0.8 to 1.9 N/m with the mesh and the thickness.", "The cut breaks 20.3 Ba–O (2.78 to 2.94 Å) bonds per nm², for the two new faces together.", "The slab's two sides differ, so its energy and stress are their means, and any pair of numbers is in the order of the terminations.", "The slab is bare and stoichiometric. A learned potential (PET-OMat) chose its cut and starting positions, from which r²SCAN relaxed it, with its middle held. A reconstruction may have been missed, and no other thickness was tried.", "The remaining notes are on the crystal's structure and ground state.", "r²SCAN can give a metal moments that are too large, or that the real one lacks, and can choose the wrong order."], "caution": "The crystal's structure or ground state is in some doubt; see the notes after the results.", "values": {"mean_surface_energy_J_per_m2": 0.48, "work_function_eV": [5.15, 5.17], "mean_tensile_surface_stress_averaged_over_directions_N_per_m": 0.2, "outer_atoms_move_out_from_slab_middle_A": [{"Ba": -0.09}, {"Ba": -0.42}]}, "structure": {"cell": {"a": 5.837, "c": 19.18}, "sites": [["Ba", "2a", 0, 0, 0], ["Ba", "2b", "1/3", "2/3", 0.137], ["Ba", "2b", "1/3", "2/3", 0.362], ["Ba", "2b", "1/3", "2/3", 0.7364], ["Nb", "2a", 0, 0, 0.295], ["Nb", "2b", "1/3", "2/3", 0.5569], ["Nb", "2b", "1/3", "2/3", 0.9284], ["O", "6c", 0.1632, 0.8368, 0.2509], ["O", "6c", 0.1701, 0.8299, 0.8689], ["O", "6c", 0.1765, 0.8235, 0.6073], ["O", "6c", 0.4974, 0.5026, 0.9859]], "relaxed_in": "r²SCAN", "starting_structure": "a calculated one from the Materials Project", "slab": {"atoms": 38, "thickness_A": 19.2, "surface_cell": {"a": 5.84, "b": 5.84, "gamma": 120.0}}}, "ground_state": {"method": "r²SCAN", "program": "dft", "energy_above_hull_meV_per_atom": 84, "magnetic_order": "ferromagnetic", "kind_of_order_is_decided_in_this_method": false}, "notes_on_the_results": {"notes": ["The remaining notes are on the crystal's structure and ground state.", "The magnetic order is undecided, since a rougher run with opposed spins, which are slight within the atomic spheres, ended near or below parallel spins and wasn't followed up.", "The ground state's Fermi level lies about 0.2 eV below a gap of about 3.3 eV, with 2 holes between them for every 38 atoms. The crystal's carriers and moments are those of holes in its anions' p bands. A functional without exact exchange spreads such holes too far, and so can a hybrid on the same symmetric structure. A real crystal would probably trap them, on single anions or in bonds between two, and not be a magnetic metal."]}, "run_times": {"this_property": ["The learned potential PET-OMat, first guess at the structure, which DFT may not use (38 atoms): 10 s on 4 vCPUs (AMD EPYC).", "The learned potential PET-OMat, screening and relaxations of candidate slabs, 6 runs: from 9 s (at most 96 atoms) to 16 min (at most 176 atoms, 8 faces) on 16 vCPUs, summing to 32 min.", "r²SCAN relaxation in a fixed cell (38 atoms, 49 k-points, spin-polarised, cell with vacuum, 5 steps): 6 s on one H100 GPU.", "r²SCAN single point, 2 runs (38 atoms, spin-polarised): 4.8 min (400 k-points) and 6.3 min (100 k-points, cell with vacuum) on 4 vCPUs (Intel Xeon).", "r²SCAN relaxation in a fixed cell, 4 runs (114 atoms, 14 k-points, spin-polarised, cell with vacuum): from 18 min (10 steps) to 43 min (24 steps) on 16 vCPUs (AMD EPYC), summing to 1.8 h.", "r²SCAN single point, 3 runs (114 atoms, 30 k-points, spin-polarised, cell with vacuum): 9.7 to 13 min each on 32 vCPUs (AMD EPYC), summing to 33 min.", "r²SCAN single point, 3 runs (spin-polarised): from 4.8 min (38 atoms, 390 k-points) to 15 min (114 atoms, 30 k-points, cell with vacuum) on 16 vCPUs (AMD EPYC), summing to 27 min.", "Together these used 63 vCPU-hours and 6 s of an H100.", "These runs were for 5 cuts of its faces together."]}}